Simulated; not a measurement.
{"material": "CuS₂ on 4H-SiC(0001)", "family": "contacts to silicon carbide", "design": {"semiconductor": "4H-SiC", "face": "(0001)", "contact": "CuS2"}, "name": "CuS₂ on 4H-SiC(0001)", "semiconductor": "4H-SiC", "semiconductor_face": "(0001)", "contact": "CuS2", "contact_structure": "relaxed from COD 9000742", "contact_space_group": "Pa-3", "spin": "none, so any magnetic order is left out", "terminating_element": null, "segregated_element": null, "method": "Periodic cells of alternating semiconductor and contact, each with two interfaces and its own orientation of the contact, which takes the strain. The learned potential PET-MAD chose each cell's endings and arrangement. Our DFT code then relaxed all but the semiconductor's middle in r²SCAN (PAW, 480 eV). A barrier joins r²SCAN's Fermi level to the bulk's HSE06 band edges through the electrostatic potential in that middle, with spin–orbit coupling in the valence edge. It is the named face's, and the interface energy is the mean of that face's and the opposite one's. The interface energy is against the bulk semiconductor and the strained contact, whose strain energy is the learned potential's, at the chemical potentials given, which are in the middle of any range that is left free, and against the pure element for any added atoms. That with no reservoir has each cell at the potentials that favour it least, of those that the two crystals allow. A relaxation has settled once its forces are under 0.12 eV/Å and the next step promises under 0.03 eV, or once they are under 0.35 eV/Å and two steps have gained under 0.03 eV.", "check_against_measurements": {"summary": "This method failed its comparison with measurements on such contacts. Against 8 published barriers of cleanly laid or reacted contacts on bare 6H-SiC, it was 0.39 eV off (root mean square), and 0.18 eV too high on average. Seven more, on oxygen-covered 3C-SiC, were 0.71 eV too low. Over all 15, the difference between two contacts was 0.51 eV off, which is worse than the 0.41 eV of predicting none, and had the right sign in only 12 of 23 pairs that differ by 0.2 eV or more. Most compounds, and interface energies, are unchecked. The calculated gaps are 0.11 to 0.14 eV under the measured ones in Hara's thesis (Kyoto University). So these values are this method's, and aren't known to be a real contact's.", "properties": {}}, "notes": ["on this polar face the barrier is rough, as the potential's slope in the semiconductor's middle is followed in a straight line to the face", "every interface is clean and at 0 K; the search lets the outer 3 to 4 Å of each crystal mix, which for a reactive metal can take up most or all of the contact, as that may be only 11 Å thick", "the search is short and can miss the lowest arrangement, and the barriers have no image lowering or band bending", "the k-mesh is shifted to leave out the zone's centre, so states at a band's very edge aren't sampled; a negative barrier means that the Fermi level lies in the band, and its size is rough", "VASP supplied the band edges' small steps from the k-mesh to the true extrema, and the spin–orbit shift", "the search could add or remove outer atoms, so the element that meets the contact needn't be the one that usually ends this face"], "electron_barrier_eV": 0.7, "hole_barrier_eV": 2.44, "hse06_band_gap_eV": 3.14, "interface_energy_J_per_m2": 1.01, "interface_energy_with_no_reservoir_J_per_m2": 1.31, "values_are": "means over the cells", "cells_without_a_result": 0, "barrier_standard_error_eV": 0.27, "barrier_standard_error_is": "from these cells' scatter", "chemical_potentials_against_the_elements_eV": {"Si": -0.36, "C": -0.36, "Cu": -0.28, "S": -0.14}, "cells": [{"contact_face": "(111)", "contact_strains_percent": [-0.5, -0.5], "area_angstrom2": 57.4, "formula": "C56Cu16S35Si61", "electron_barrier_eV": 0.97, "hole_barrier_eV": 2.16, "interface_energy_J_per_m2": 0.93, "rough_electron_barrier_at_the_opposite_face_eV": 2.1, "k_mesh": [4, 4, 1], "largest_force_eV_per_angstrom": 0.057, "relaxation_settled": true, "thickest_mixed_layer_angstrom": 0.1, "contact_atoms": 51, "contact_atoms_over_3.6_angstrom_from_the_semiconductors": 37, "structure_from_the_learned_potential": {"lattice_angstrom": [[-1.538, 7.991, 0.0], [-6.152, -5.327, 0.0], [-1.95, 1.855, 37.582]], "species": ["S", "S", "S", "S", "Cu", "Cu", "Cu", "Cu", "S", "S", "S", "S", "S", "Si", "Si", "Si", "Si", "C", "C", "C", "C", "C", "C", "C", "Si", "Si", "Si", "Si", "Si", "Si", "Si", "C", "C", "C", "C", "C", "C", "C", "Si", "Si", "Si", "Si", "Si", "Si", "Si", "C", "C", "C", "C", "C", "C", "C", "Si", "Si", "Si", "Si", "Si", "Si", "Si", "C", "C", "C", "C", "C", "C", "C", "Si", "Si", "Si", "Si", "Si", "Si", "Si", "C", "C", "C", "C", "C", "C", "C", "Si", "Si", "Si", "Si", "Si", "Si", "Si", "C", "C", "C", "C", "C", "C", "C", "Si", "Si", "Si", "Si", "Si", "Si", "Si", "C", "C", "C", "C", "C", "C", "C", "Si", "Si", "Si", "Si", "Si", "Si", "Si", "C", "C", "C", "C", "C", "C", "C", "Si", "Si", "Si", "Si", "Si", "Si", "Si", "S", "S", "Si", "S", "S", "S", "S", "S", "Cu", "Cu", "Cu", "Cu", "S", "S", "S", "S", "S", "S", "S", "Cu", "Cu", "Cu", "Cu", "S", "S", "S", "S", "S", "S", "S", "S", "Cu", "Cu", "Cu", "Cu", "S", "S", "S", "S"], "cartesian_positions_angstrom": [[-5.723, 1.959, -13.823], [-2.215, 2.259, -13.811], [-4.23, 5.171, -13.777], [-5.629, -1.353, -13.105], [-3.41, -0.864, -12.898], [-7.055, 0.424, -12.849], [-4.041, 3.1, -12.796], [-6.405, -3.527, -12.787], [-5.876, -4.617, -10.81], [-1.961, 5.622, -10.812], [-2.974, 0.065, -10.8], [-4.265, 3.206, -10.608], [-5.449, -1.358, -10.195], [-1.236, -0.653, -9.859], [-2.837, 2.013, -9.747], [-0.48, 2.277, -9.608], [-6.706, 0.066, -9.179], [-6.205, 1.594, -7.97], [-1.49, -0.852, -7.958], [-3.078, 1.783, -7.892], [-6.191, -3.503, -7.846], [-4.609, 4.413, -7.801], [-1.464, 4.496, -7.79], [-4.615, -0.904, -7.63], [-6.142, 3.507, -7.443], [-3.07, -1.817, -7.358], [-3.072, 3.59, -7.309], [-4.608, 0.881, -7.268], [-1.554, 0.904, -7.229], [-6.127, -1.776, -7.107], [-1.576, 6.244, -7.12], [-1.547, 0.88, -5.347], [-3.053, 3.552, -5.374], [-6.154, -1.786, -5.261], [-1.552, 6.229, -5.282], [-3.053, -1.771, -5.38], [-4.615, 0.908, -5.351], [-6.166, 3.523, -5.432], [-6.141, -3.578, -4.729], [-1.547, 4.434, -4.703], [-4.592, -0.883, -4.734], [-6.146, 1.79, -4.725], [-1.559, -0.885, -4.706], [-3.077, 1.79, -4.732], [-4.618, 4.432, -4.783], [-6.152, -3.552, -2.836], [-1.538, 4.44, -2.836], [-4.614, -0.888, -2.836], [-6.152, 1.776, -2.836], [-1.538, -0.888, -2.836], [-3.076, 1.776, -2.836], [-4.614, 4.44, -2.836], [-4.614, -2.664, -2.205], [-6.152, 0.0, -2.205], [-3.076, 0.0, -2.205], [-4.614, 2.664, -2.205], [0.0, 0.0, -2.205], [-1.538, 2.664, -2.205], [-3.076, 5.327, -2.205], [-4.614, -2.664, -0.312], [-6.152, 0.0, -0.312], [-3.076, 0.0, -0.312], [-4.614, 2.664, -0.312], [0.0, 0.0, -0.312], [-1.538, 2.664, -0.312], [-3.076, 5.327, -0.312], [-6.152, -3.552, 0.312], [-1.538, 4.44, 0.312], [-4.614, -0.888, 0.312], [-6.152, 1.776, 0.312], [-1.538, -0.888, 0.312], [-3.076, 1.776, 0.312], [-4.614, 4.44, 0.312], [-6.152, -3.552, 2.199], [-1.538, 4.44, 2.199], [-4.614, -0.888, 2.199], [-6.152, 1.776, 2.199], [-1.538, -0.888, 2.199], [-3.076, 1.776, 2.199], [-4.614, 4.44, 2.199], [-1.538, 0.888, 2.83], [-3.076, 3.552, 2.83], [-6.152, -1.776, 2.83], [-1.538, 6.215, 2.83], [-3.076, -1.776, 2.83], [-4.614, 0.888, 2.83], [-6.152, 3.552, 2.83], [-1.534, 0.888, 4.73], [-3.076, 3.555, 4.732], [-6.153, -1.774, 4.729], [-1.536, 6.217, 4.728], [-3.078, -1.774, 4.734], [-4.616, 0.888, 4.729], [-6.148, 3.553, 4.731], [-6.147, -3.549, 5.345], [-1.537, 4.444, 5.347], [-4.619, -0.888, 5.351], [-6.151, 1.777, 5.348], [-1.536, -0.89, 5.345], [-3.076, 1.775, 5.337], [-4.614, 4.442, 5.355], [-3.074, 1.771, 7.223], [-1.533, -0.895, 7.241], [-6.144, -3.542, 7.24], [-6.151, 1.782, 7.248], [-1.535, 4.447, 7.248], [-4.625, -0.885, 7.253], [-4.616, 4.442, 7.262], [-1.541, 2.663, 7.84], [-3.075, -0.006, 7.845], [-6.153, -5.314, 7.854], [-4.604, 2.657, 7.863], [-3.074, 5.322, 7.873], [-6.156, 0.016, 7.885], [-4.614, -2.654, 7.891], [-1.546, 2.663, 9.722], [-3.065, -0.029, 9.722], [-6.162, -5.294, 9.756], [-4.592, 2.648, 9.769], [-3.07, 5.308, 9.804], [-6.162, 0.039, 9.818], [-4.612, -2.646, 9.833], [-1.524, -0.897, 10.347], [-1.53, 4.408, 10.372], [-3.042, 1.737, 10.386], [-6.179, -3.514, 10.378], [-6.155, 1.851, 10.389], [-4.609, 4.416, 10.405], [-4.602, -0.838, 10.425], [-1.446, -0.943, 12.476], [-6.202, 2.585, 12.48], [-2.822, 0.768, 12.532], [-1.446, 4.031, 12.501], [-6.514, -3.147, 12.519], [-4.647, 4.01, 12.529], [-4.603, -0.465, 12.53], [-2.955, 1.598, 14.487], [-2.174, 3.46, 15.403], [-4.476, -2.96, 15.402], [-4.573, 1.196, 15.996], [-1.942, 0.252, 16.003], [-5.887, 2.99, 16.216], [-2.786, -1.816, 16.195], [-6.307, -2.083, 16.237], [-3.052, 4.744, 16.961], [-0.03, -0.051, 17.09], [-5.703, -0.313, 17.13], [-2.958, 1.399, 17.828], [-1.415, 5.884, 18.331], [-3.712, -0.767, 18.434], [-4.437, 3.22, 18.344], [-0.654, 1.879, 18.396], [-4.458, -3.0, 19.022], [-1.236, 3.832, 19.697], [-5.884, 1.712, 19.724], [-1.705, -1.256, 19.712], [-4.665, 0.267, 20.445], [-3.105, 3.481, 20.387], [-1.078, 0.54, 20.414], [-4.465, -2.999, 21.065], [-2.937, 1.433, 21.715], [-6.797, 2.751, 21.744], [-6.032, -1.224, 21.762], [-3.695, 5.424, 21.755], [-1.42, 5.844, 22.375], [-2.782, -0.588, 23.032], [-1.255, 2.581, 23.027], [-4.775, 2.319, 22.99]]}, "structure_relaxed_in_r2scan": {"lattice_angstrom": [[-1.538, 7.991, 0.0], [-6.152, -5.327, 0.0], [-1.952, 1.88, 37.61]], "species": ["S", "S", "S", "S", "Cu", "Cu", "Cu", "Cu", "S", "S", "S", "S", "S", "Si", "Si", "Si", "Si", "C", "C", "C", "C", "C", "C", "C", "Si", "Si", "Si", "Si", "Si", "Si", "Si", "C", "C", "C", "C", "C", "C", "C", "Si", "Si", "Si", "Si", "Si", "Si", "Si", "C", "C", "C", "C", "C", "C", "C", "Si", "Si", "Si", "Si", "Si", "Si", "Si", "C", "C", "C", "C", "C", "C", "C", "Si", "Si", "Si", "Si", "Si", "Si", "Si", "C", "C", "C", "C", "C", "C", "C", "Si", "Si", "Si", "Si", "Si", "Si", "Si", "C", "C", "C", "C", "C", "C", "C", "Si", "Si", "Si", "Si", "Si", "Si", "Si", "C", "C", "C", "C", "C", "C", "C", "Si", "Si", "Si", "Si", "Si", "Si", "Si", "C", "C", "C", "C", "C", "C", "C", "Si", "Si", "Si", "Si", "Si", "Si", "Si", "S", "S", "Si", "S", "S", "S", "S", "S", "Cu", "Cu", "Cu", "Cu", "S", "S", "S", "S", "S", "S", "S", "Cu", "Cu", "Cu", "Cu", "S", "S", "S", "S", "S", "S", "S", "S", "Cu", "Cu", "Cu", "Cu", "S", "S", "S", "S"], "cartesian_positions_angstrom": [[-5.719, 1.965, -13.852], [-2.209, 2.268, -13.844], [-4.228, 5.174, -13.802], [-5.631, -1.349, -13.122], [-3.393, -0.869, -12.869], [-7.055, 0.434, -12.834], [-4.034, 3.104, -12.818], [-6.396, -3.531, -12.794], [-5.882, -4.633, -10.83], [-1.955, 5.6, -10.817], [-2.976, 0.043, -10.791], [-4.267, 3.17, -10.637], [-5.446, -1.385, -10.192], [-1.232, -0.677, -9.857], [-2.84, 2.002, -9.744], [-0.474, 2.256, -9.61], [-6.696, 0.06, -9.173], [-6.2, 1.603, -7.964], [-1.482, -0.852, -7.963], [-3.078, 1.782, -7.892], [-6.189, -3.498, -7.844], [-4.596, 4.421, -7.826], [-1.46, 4.497, -7.794], [-4.608, -0.889, -7.65], [-6.135, 3.521, -7.442], [-3.064, -1.812, -7.374], [-3.07, 3.59, -7.31], [-4.607, 0.889, -7.256], [-1.55, 0.906, -7.228], [-6.122, -1.768, -7.11], [-1.569, 6.242, -7.116], [-1.549, 0.881, -5.345], [-3.051, 3.551, -5.374], [-6.153, -1.782, -5.262], [-1.555, 6.23, -5.279], [-3.062, -1.768, -5.38], [-4.617, 0.914, -5.34], [-6.167, 3.528, -5.425], [-6.144, -3.574, -4.731], [-1.547, 4.433, -4.705], [-4.597, -0.878, -4.738], [-6.15, 1.794, -4.726], [-1.559, -0.883, -4.71], [-3.077, 1.791, -4.73], [-4.615, 4.432, -4.789], [-6.152, -3.552, -2.836], [-1.538, 4.44, -2.836], [-4.614, -0.888, -2.836], [-6.152, 1.776, -2.836], [-1.538, -0.888, -2.836], [-3.076, 1.776, -2.836], [-4.614, 4.44, -2.836], [-4.614, -2.664, -2.205], [-6.152, 0.0, -2.205], [-3.076, 0.0, -2.205], [-4.614, 2.664, -2.205], [0.0, 0.0, -2.205], [-1.538, 2.664, -2.205], [-3.076, 5.327, -2.205], [-4.614, -2.664, -0.312], [-6.152, 0.0, -0.312], [-3.076, 0.0, -0.312], [-4.614, 2.664, -0.312], [0.0, 0.0, -0.312], [-1.538, 2.664, -0.312], [-3.076, 5.327, -0.312], [-6.152, -3.552, 0.312], [-1.538, 4.44, 0.312], [-4.614, -0.888, 0.312], [-6.152, 1.776, 0.312], [-1.538, -0.888, 0.312], [-3.076, 1.776, 0.312], [-4.614, 4.44, 0.312], [-6.152, -3.552, 2.199], [-1.538, 4.44, 2.199], [-4.614, -0.888, 2.199], [-6.152, 1.776, 2.199], [-1.538, -0.888, 2.199], [-3.076, 1.776, 2.199], [-4.614, 4.44, 2.199], [-1.538, 0.888, 2.83], [-3.076, 3.552, 2.83], [-6.152, -1.776, 2.83], [-1.538, 6.215, 2.83], [-3.076, -1.776, 2.83], [-4.614, 0.888, 2.83], [-6.152, 3.552, 2.83], [-1.536, 0.886, 4.729], [-3.077, 3.553, 4.731], [-6.155, -1.776, 4.727], [-1.536, 6.216, 4.726], [-3.079, -1.777, 4.733], [-4.616, 0.885, 4.728], [-6.15, 3.551, 4.73], [-6.147, -3.55, 5.345], [-1.538, 4.443, 5.347], [-4.62, -0.89, 5.351], [-6.151, 1.776, 5.349], [-1.536, -0.893, 5.345], [-3.078, 1.773, 5.34], [-4.615, 4.44, 5.356], [-3.076, 1.769, 7.224], [-1.533, -0.899, 7.237], [-6.145, -3.546, 7.235], [-6.152, 1.78, 7.244], [-1.537, 4.442, 7.241], [-4.625, -0.888, 7.25], [-4.616, 4.437, 7.26], [-1.541, 2.66, 7.842], [-3.074, -0.01, 7.848], [-6.156, -5.317, 7.857], [-4.604, 2.652, 7.872], [-3.074, 5.316, 7.879], [-6.159, 0.013, 7.885], [-4.614, -2.658, 7.893], [-1.538, 2.664, 9.712], [-3.061, -0.028, 9.718], [-6.166, -5.3, 9.75], [-4.591, 2.646, 9.775], [-3.068, 5.301, 9.807], [-6.163, 0.036, 9.81], [-4.608, -2.648, 9.826], [-1.524, -0.906, 10.352], [-1.524, 4.403, 10.378], [-3.032, 1.739, 10.394], [-6.175, -3.516, 10.375], [-6.158, 1.85, 10.4], [-4.615, 4.414, 10.421], [-4.6, -0.837, 10.422], [-1.452, -0.972, 12.482], [-6.27, 2.638, 12.488], [-2.806, 0.766, 12.546], [-1.452, 4.033, 12.508], [-6.474, -3.13, 12.516], [-4.681, 4.024, 12.554], [-4.606, -0.432, 12.529], [-2.921, 1.593, 14.494], [-2.164, 3.495, 15.344], [-4.482, -2.984, 15.445], [-4.534, 1.164, 16.003], [-1.944, 0.249, 16.037], [-5.881, 2.96, 16.227], [-2.79, -1.826, 16.212], [-6.322, -2.113, 16.276], [-3.052, 4.732, 16.956], [-0.023, -0.078, 17.111], [-5.708, -0.331, 17.121], [-2.994, 1.373, 17.845], [-1.411, 5.873, 18.329], [-3.72, -0.797, 18.439], [-4.444, 3.22, 18.328], [-0.653, 1.882, 18.37], [-4.43, -2.986, 19.044], [-1.252, 3.835, 19.684], [-5.873, 1.716, 19.75], [-1.703, -1.251, 19.739], [-4.683, 0.264, 20.467], [-3.103, 3.468, 20.377], [-1.086, 0.558, 20.398], [-4.461, -2.997, 21.054], [-2.94, 1.445, 21.738], [-6.801, 2.76, 21.739], [-6.04, -1.204, 21.764], [-3.681, 5.438, 21.756], [-1.421, 5.883, 22.387], [-2.784, -0.556, 23.03], [-1.24, 2.615, 23.016], [-4.773, 2.347, 23.015]]}}, {"contact_face": "(111)", "contact_strains_percent": [-0.5, -0.5], "area_angstrom2": 57.4, "formula": "C56Cu16S35Si61", "electron_barrier_eV": 0.43, "hole_barrier_eV": 2.71, "interface_energy_J_per_m2": 1.09, "rough_electron_barrier_at_the_opposite_face_eV": 2.74, "k_mesh": [4, 4, 1], "largest_force_eV_per_angstrom": 0.065, "relaxation_settled": true, "thickest_mixed_layer_angstrom": 0.0, "contact_atoms": 51, "contact_atoms_over_3.6_angstrom_from_the_semiconductors": 38, "structure_from_the_learned_potential": {"lattice_angstrom": [[-1.538, -7.991, 0.0], [6.152, -5.327, 0.0], [-1.018, 0.806, 36.839]], "species": ["S", "S", "S", "S", "Cu", "Cu", "Cu", "Cu", "S", "S", "S", "S", "Si", "Si", "Si", "Si", "Si", "C", "C", "C", "C", "C", "C", "C", "Si", "Si", "Si", "Si", "Si", "Si", "Si", "C", "C", "C", "C", "C", "C", "C", "Si", "Si", "Si", "Si", "Si", "Si", "Si", "C", "C", "C", "C", "C", "C", "C", "Si", "Si", "Si", "Si", "Si", "Si", "Si", "C", "C", "C", "C", "C", "C", "C", "Si", "Si", "Si", "Si", "Si", "Si", "Si", "C", "C", "C", "C", "C", "C", "C", "Si", "Si", "Si", "Si", "Si", "Si", "Si", "C", "C", "C", "C", "C", "C", "C", "Si", "Si", "Si", "Si", "Si", "Si", "Si", "C", "C", "C", "C", "C", "C", "C", "Si", "Si", "Si", "Si", "Si", "Si", "Si", "C", "C", "C", "C", "C", "C", "C", "Si", "Si", "Si", "Si", "Si", "Si", "Si", "S", "S", "S", "S", "S", "S", "S", "Cu", "Cu", "Cu", "Cu", "S", "S", "S", "S", "S", "S", "S", "S", "Cu", "Cu", "Cu", "Cu", "S", "S", "S", "S", "S", "S", "S", "S", "Cu", "Cu", "Cu", "Cu", "S", "S", "S", "S"], "cartesian_positions_angstrom": [[4.644, -5.575, -13.922], [1.223, -4.483, -13.839], [2.153, -7.942, -13.893], [4.202, -10.63, -13.332], [2.654, -5.947, -12.883], [-0.636, -3.536, -12.882], [-1.154, -7.417, -12.924], [1.752, -9.86, -12.689], [-0.294, -9.057, -11.605], [2.76, -10.839, -10.779], [4.805, -8.22, -10.757], [2.817, -5.716, -10.631], [0.521, -8.345, -9.792], [2.907, -8.925, -9.745], [2.651, -3.728, -9.727], [0.241, -3.831, -9.626], [0.896, -6.088, -9.586], [0.04, -8.848, -7.966], [3.038, -3.589, -7.892], [3.098, -8.907, -7.894], [0.014, -3.553, -7.817], [4.606, -6.218, -7.767], [1.493, -6.199, -7.795], [4.635, -11.539, -7.779], [4.659, -4.46, -7.352], [-0.016, -1.735, -7.348], [3.099, -7.079, -7.294], [1.533, -9.781, -7.279], [4.624, -9.819, -7.252], [-0.052, -7.092, -7.203], [1.533, -4.451, -7.152], [1.538, -4.442, -5.295], [0.024, -1.772, -5.379], [4.6, -4.428, -5.357], [1.536, -9.775, -5.373], [0.002, -7.12, -5.308], [4.616, -9.75, -5.334], [3.061, -7.114, -5.36], [3.09, -3.558, -4.728], [-0.002, -8.889, -4.73], [4.6, -11.544, -4.746], [3.076, -8.876, -4.739], [1.538, -6.233, -4.72], [-0.005, -3.534, -4.73], [4.616, -6.209, -4.773], [3.076, -3.552, -2.836], [0.0, -8.879, -2.836], [4.614, -11.543, -2.836], [3.076, -8.879, -2.836], [1.538, -6.215, -2.836], [0.0, -3.552, -2.836], [4.614, -6.215, -2.836], [3.076, -10.655, -2.205], [1.538, -7.991, -2.205], [0.0, -5.327, -2.205], [4.614, -7.991, -2.205], [3.076, -5.327, -2.205], [1.538, -2.664, -2.205], [0.0, 0.0, -2.205], [3.076, -10.655, -0.312], [1.538, -7.991, -0.312], [0.0, -5.327, -0.312], [4.614, -7.991, -0.312], [3.076, -5.327, -0.312], [1.538, -2.664, -0.312], [0.0, 0.0, -0.312], [3.076, -3.552, 0.312], [0.0, -8.879, 0.312], [4.614, -11.543, 0.312], [3.076, -8.879, 0.312], [1.538, -6.215, 0.312], [0.0, -3.552, 0.312], [4.614, -6.215, 0.312], [3.076, -3.552, 2.199], [0.0, -8.879, 2.199], [4.614, -11.543, 2.199], [3.076, -8.879, 2.199], [1.538, -6.215, 2.199], [0.0, -3.552, 2.199], [4.614, -6.215, 2.199], [1.538, -4.44, 2.83], [0.0, -1.776, 2.83], [4.614, -4.44, 2.83], [1.538, -9.767, 2.83], [0.0, -7.103, 2.83], [4.614, -9.767, 2.83], [3.076, -7.103, 2.83], [1.538, -4.438, 4.735], [0.002, -1.773, 4.733], [4.616, -4.44, 4.732], [1.538, -9.763, 4.734], [-0.002, -7.103, 4.731], [4.613, -9.765, 4.734], [3.077, -7.102, 4.733], [3.08, -3.55, 5.339], [0.001, -8.876, 5.348], [4.613, -11.542, 5.345], [3.076, -8.876, 5.349], [1.535, -6.218, 5.341], [-0.002, -3.548, 5.343], [4.616, -6.216, 5.347], [3.089, -3.549, 7.237], [1.53, -6.223, 7.241], [-0.004, -3.543, 7.247], [4.616, -11.539, 7.252], [3.077, -8.873, 7.254], [4.614, -6.216, 7.255], [0.001, -8.876, 7.258], [1.549, -2.671, 7.84], [3.063, -5.33, 7.835], [0.003, -5.317, 7.85], [-0.003, 0.006, 7.868], [1.543, -7.996, 7.879], [3.085, -10.642, 7.87], [4.607, -7.99, 7.882], [3.037, -5.339, 9.728], [1.57, -2.689, 9.742], [0.004, -5.297, 9.763], [4.606, -13.311, 9.805], [3.098, -10.638, 9.79], [1.54, -8.006, 9.817], [4.601, -7.984, 9.82], [-0.004, -8.922, 10.332], [4.569, -6.194, 10.35], [3.119, -3.585, 10.335], [4.641, -11.521, 10.37], [0.02, -3.515, 10.36], [1.503, -6.219, 10.369], [3.075, -8.883, 10.515], [4.102, -5.966, 12.437], [1.326, -1.317, 12.454], [3.59, -3.922, 12.437], [-1.063, -5.93, 12.507], [1.032, -6.424, 12.525], [0.277, -3.166, 12.513], [3.097, -8.922, 12.665], [4.738, -7.91, 14.247], [1.342, -9.41, 14.206], [1.71, -5.312, 14.571], [4.247, -12.069, 14.545], [0.15, -0.882, 14.983], [3.144, -6.77, 15.554], [2.326, -3.293, 15.451], [-0.222, -5.728, 15.664], [1.873, -8.257, 16.134], [2.68, -11.664, 16.16], [5.225, -9.225, 16.199], [0.147, -0.862, 17.0], [0.941, -3.032, 17.543], [4.003, -5.703, 17.562], [0.176, -7.047, 17.605], [3.238, -9.711, 17.509], [1.716, -5.235, 18.218], [4.62, -11.198, 18.874], [3.826, -7.754, 18.902], [1.244, -10.156, 18.876], [4.921, -4.65, 19.566], [-0.456, -2.781, 19.595], [0.636, -8.344, 19.56], [1.706, -5.22, 20.255], [2.476, -7.47, 20.916], [-0.606, -4.78, 20.908], [3.192, -3.466, 20.91], [0.159, -0.796, 20.938], [3.212, -9.741, 21.475], [1.489, -2.231, 22.31], [-0.733, -6.8, 22.151], [4.289, -6.579, 22.236]]}, "structure_relaxed_in_r2scan": {"lattice_angstrom": [[-1.538, -7.991, 0.0], [6.152, -5.327, 0.0], [-1.031, 0.817, 36.88]], "species": ["S", "S", "S", "S", "Cu", "Cu", "Cu", "Cu", "S", "S", "S", "S", "Si", "Si", "Si", "Si", "Si", "C", "C", "C", "C", "C", "C", "C", "Si", "Si", "Si", "Si", "Si", "Si", "Si", "C", "C", "C", "C", "C", "C", "C", "Si", "Si", "Si", "Si", "Si", "Si", "Si", "C", "C", "C", "C", "C", "C", "C", "Si", "Si", "Si", "Si", "Si", "Si", "Si", "C", "C", "C", "C", "C", "C", "C", "Si", "Si", "Si", "Si", "Si", "Si", "Si", "C", "C", "C", "C", "C", "C", "C", "Si", "Si", "Si", "Si", "Si", "Si", "Si", "C", "C", "C", "C", "C", "C", "C", "Si", "Si", "Si", "Si", "Si", "Si", "Si", "C", "C", "C", "C", "C", "C", "C", "Si", "Si", "Si", "Si", "Si", "Si", "Si", "C", "C", "C", "C", "C", "C", "C", "Si", "Si", "Si", "Si", "Si", "Si", "Si", "S", "S", "S", "S", "S", "S", "S", "Cu", "Cu", "Cu", "Cu", "S", "S", "S", "S", "S", "S", "S", "S", "Cu", "Cu", "Cu", "Cu", "S", "S", "S", "S", "S", "S", "S", "S", "Cu", "Cu", "Cu", "Cu", "S", "S", "S", "S"], "cartesian_positions_angstrom": [[4.649, -5.554, -13.954], [1.23, -4.472, -13.861], [2.154, -7.926, -13.92], [4.21, -10.601, -13.348], [2.665, -5.929, -12.875], [-0.605, -3.521, -12.841], [-1.154, -7.384, -12.927], [1.747, -9.866, -12.682], [-0.279, -9.037, -11.622], [2.753, -10.825, -10.785], [4.811, -8.202, -10.737], [2.831, -5.718, -10.629], [0.518, -8.338, -9.785], [2.895, -8.923, -9.724], [2.649, -3.724, -9.724], [0.237, -3.839, -9.621], [0.903, -6.09, -9.596], [0.039, -8.847, -7.968], [3.036, -3.59, -7.894], [3.097, -8.91, -7.884], [0.013, -3.557, -7.813], [4.602, -6.222, -7.749], [1.488, -6.199, -7.795], [4.632, -11.539, -7.788], [4.645, -4.442, -7.337], [0.003, -1.748, -7.333], [3.07, -7.093, -7.284], [1.529, -9.784, -7.272], [4.624, -9.807, -7.244], [-0.047, -7.093, -7.198], [1.531, -4.451, -7.149], [1.538, -4.442, -5.294], [0.021, -1.77, -5.377], [4.603, -4.433, -5.359], [1.537, -9.776, -5.37], [-0.0, -7.12, -5.309], [4.616, -9.754, -5.334], [3.062, -7.115, -5.356], [3.084, -3.555, -4.727], [0.002, -8.888, -4.73], [4.605, -11.542, -4.742], [3.076, -8.881, -4.737], [1.536, -6.23, -4.72], [-0.004, -3.538, -4.729], [4.614, -6.214, -4.766], [3.076, -3.552, -2.836], [0.0, -8.879, -2.836], [4.614, -11.543, -2.836], [3.076, -8.879, -2.836], [1.538, -6.215, -2.836], [0.0, -3.552, -2.836], [4.614, -6.215, -2.836], [3.076, -10.655, -2.205], [1.538, -7.991, -2.205], [0.0, -5.327, -2.205], [4.614, -7.991, -2.205], [3.076, -5.327, -2.205], [1.538, -2.664, -2.205], [0.0, 0.0, -2.205], [3.076, -10.655, -0.312], [1.538, -7.991, -0.312], [0.0, -5.327, -0.312], [4.614, -7.991, -0.312], [3.076, -5.327, -0.312], [1.538, -2.664, -0.312], [0.0, 0.0, -0.312], [3.076, -3.552, 0.312], [0.0, -8.879, 0.312], [4.614, -11.543, 0.312], [3.076, -8.879, 0.312], [1.538, -6.215, 0.312], [0.0, -3.552, 0.312], [4.614, -6.215, 0.312], [3.076, -3.552, 2.199], [0.0, -8.879, 2.199], [4.614, -11.543, 2.199], [3.076, -8.879, 2.199], [1.538, -6.215, 2.199], [0.0, -3.552, 2.199], [4.614, -6.215, 2.199], [1.538, -4.44, 2.83], [0.0, -1.776, 2.83], [4.614, -4.44, 2.83], [1.538, -9.767, 2.83], [0.0, -7.103, 2.83], [4.614, -9.767, 2.83], [3.076, -7.103, 2.83], [1.537, -4.439, 4.736], [0.001, -1.775, 4.734], [4.615, -4.441, 4.733], [1.537, -9.763, 4.734], [-0.002, -7.103, 4.732], [4.612, -9.766, 4.734], [3.077, -7.102, 4.734], [3.08, -3.549, 5.338], [-0.001, -8.876, 5.347], [4.613, -11.542, 5.345], [3.075, -8.876, 5.347], [1.535, -6.219, 5.34], [-0.004, -3.549, 5.343], [4.615, -6.216, 5.347], [3.087, -3.549, 7.232], [1.53, -6.223, 7.236], [-0.006, -3.545, 7.241], [4.616, -11.539, 7.248], [3.076, -8.874, 7.247], [4.612, -6.214, 7.252], [-0.002, -8.876, 7.253], [1.547, -2.673, 7.841], [3.059, -5.328, 7.841], [0.003, -5.318, 7.854], [-0.005, 0.007, 7.872], [1.541, -7.997, 7.88], [3.085, -10.644, 7.873], [4.605, -7.989, 7.882], [3.039, -5.342, 9.723], [1.567, -2.689, 9.73], [0.002, -5.302, 9.756], [4.607, -13.313, 9.803], [3.094, -10.641, 9.782], [1.536, -8.006, 9.806], [4.601, -7.987, 9.81], [-0.005, -8.926, 10.341], [4.57, -6.197, 10.363], [3.116, -3.59, 10.348], [4.637, -11.521, 10.385], [0.017, -3.517, 10.36], [1.501, -6.222, 10.38], [3.073, -8.885, 10.509], [4.099, -5.981, 12.45], [1.363, -1.336, 12.465], [3.591, -3.917, 12.445], [-1.064, -5.896, 12.525], [1.026, -6.46, 12.538], [0.26, -3.165, 12.514], [3.096, -8.918, 12.651], [4.757, -7.903, 14.237], [1.367, -9.435, 14.232], [1.718, -5.334, 14.576], [4.272, -12.081, 14.559], [0.152, -0.908, 15.003], [3.151, -6.798, 15.563], [2.33, -3.316, 15.463], [-0.203, -5.763, 15.705], [1.878, -8.278, 16.15], [2.68, -11.708, 16.167], [5.213, -9.249, 16.2], [0.138, -0.895, 17.015], [0.938, -3.038, 17.562], [4.012, -5.716, 17.604], [0.164, -7.058, 17.628], [3.245, -9.721, 17.509], [1.729, -5.201, 18.236], [4.597, -11.184, 18.877], [3.827, -7.731, 18.939], [1.253, -10.148, 18.899], [4.95, -4.652, 19.599], [-0.472, -2.781, 19.636], [0.636, -8.331, 19.56], [1.724, -5.204, 20.264], [2.468, -7.452, 20.94], [-0.612, -4.768, 20.9], [3.202, -3.438, 20.922], [0.154, -0.781, 20.962], [3.19, -9.711, 21.512], [1.471, -2.202, 22.332], [-0.733, -6.76, 22.166], [4.277, -6.554, 22.287]]}}], "notes_on_the_results": {"notes": ["the search could add or remove atoms at the chemical potentials given, as if from a reservoir, and the interface energy includes what that gained; had the two crystals been their only source, with pure elements left over, the same cells would give 1.31 J/m², or less if those elements reacted in turn"]}, "run_times": ["structure search with the learned potential PET-MAD, 2 runs (168 atoms): 583 to 1,249 s each on 16 vCPUs (AMD EPYC).", "r²SCAN relaxation in our DFT code, 2 runs (168 atoms): 244 to 465 s each on 16 vCPUs (AMD EPYC, Intel Xeon).", "r²SCAN single point in our DFT code (168 atoms): 1,072 s on 16 vCPUs (Intel Xeon).", "r²SCAN single point in our DFT code (168 atoms): 267 s on 16 vCPUs (Intel Xeon)."]}